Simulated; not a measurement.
{"formula": "Zr8Ge2C3N3", "space_group": "P-3m1", "property": "Bader charges", "method": {"name": "r²SCAN, with Bader's analysis of the density", "program": "our DFT code", "known_error": "In our tests on over 100 crystals, our DFT code's and VASP's mean charges of an element differed by 0.01 e in the median, and by about 0.3 e at most, in perchlorates, where our DFT code's match a calculation with all the electrons."}, "notes": ["Sites are numbered by element in the order of the structure's list, and are given only where an element's atoms differ by 0.05 e or more.", "A Bader charge is not an oxidation state: in a salt it's usually smaller, and in an alloy it also counts how the atoms share the space.", "Our own script averages the atoms' charges, and gives any maximum of the density on a bond between two like atoms of a non-metal or metalloid to those atoms.", "Electrons between the atoms, as in an electride, count as an atom's unless the density has a maximum there."], "structure": {"cell": {"a": 3.305, "c": 24.309}, "sites": [["Zr", "2c", 0, 0, 0.1641], ["Zr", "2c", 0, 0, 0.3411], ["Zr", "2d", "1/3", "2/3", 0.0546], ["Zr", "2d", "1/3", "2/3", 0.4447], ["Ge", "2d", "1/3", "2/3", 0.2525], ["C", "1a", 0, 0, 0], ["C", "2d", "1/3", "2/3", 0.8856], ["N", "1b", 0, 0, 0.5], ["N", "2d", "1/3", "2/3", 0.6069]], "relaxed_in": "r²SCAN", "starting_structure": "a calculated one from the Open Quantum Materials Database"}, "values": {"mean_charges_e": {"Zr": 1.81, "Ge": -1.18, "C": -2.06, "N": -1.97}, "charges_of_unlike_sites_e": {"Zr1": 1.71, "Zr2": 1.58, "Zr3": 1.95, "Zr4": 1.99}, "mean_basin_volumes_Å3": {"Zr": 12.6, "Ge": 23.9, "C": 14.3, "N": 12.9}}, "ground_state": {"method": "r²SCAN", "program": "our DFT code", "energy_above_hull_meV_per_atom": 82, "magnetic_order": "none"}, "run_times": {"this_property": ["Our DFT code, r²SCAN single point with Bader charges (16 atoms, 450 k-points): 9 s on 16 vCPUs (AMD EPYC)."]}}